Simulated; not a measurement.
{"formula": "Cs2SnI2Cl2", "space_group": "I4/mmm", "property": "phonon spectrum", "method": {"name": "harmonic phonons by finite displacements in r²SCAN+rVV10", "program": "Our DFT code for the forces and phonopy 4.13 for the interpolation, with our own scripts for the force constants and sums", "known_error": "In our tests of r²SCAN, 11 of 136 crystals with a measured structure had an imaginary mode, and in 7 crystals whose lowest mode was at 20i to 73i cm⁻¹, VASP's lay within 9 cm⁻¹ of it."}, "notes": ["The force constants are from frozen waves at 4 distinct wavevectors, on a superlattice that is at least 11 Å across.", "The LO–TO splitting is from Born charges and ε∞ found by perturbation theory in our DFT code with r²SCAN.", "The optical frequencies at Γ are without the shift of the longitudinal modes.", "The zone's boundary is listed only where a wave doubles the cell.", "The dispersion's lines are in the reciprocal axes of the conventional cell, and run from Γ up to the wave that doubles the primitive cell. A point with * is interpolated, which is least sure for the lowest branches, and can make a real mode imaginary. At ζ = 0 the longitudinal modes have their shift for that direction.", "A negative frequency is an imaginary one.", "Wavevectors q are in the reciprocal axes of the conventional cell.", "The values leave out spin–orbit coupling.", "The remaining notes are on the crystal's structure and ground state.", "The gap of a halide in r²SCAN+rVV10 is typically 25 to 35% too narrow, by our tests.", "With spin–orbit coupling a gap in r²SCAN+rVV10 is usually too narrow, so it needn't be nearer the real one than the gap without."], "caution": "Some of these results are doubtful; see the notes after them.", "values": {"has_imaginary_modes": true, "most_imaginary_frequency_cm-1": -44, "most_imaginary_at": "q = (0, 0, 1)", "highest_frequency_cm-1": 239, "optical_frequencies_at_gamma_cm-1": [-44, -44, 28, 28, 51, 51, 56, 56, 57, 57, 60, 61, 74, 87, 87, 87, 93, 112], "highest_longitudinal_frequency_at_gamma_cm-1": 186, "frequencies_at_zone_boundary_cm-1": {"q = (0, 0, 1)": [-44, -44, 9, 9, 27, 27, 40, 46, 51, 51, 54, 56, 56, 57, 57, 81, 87, 87, 87, 101, 147], "q = (1/2, 0, 1/2)": [-36, 34, 35, 39, 41, 42, 44, 45, 46, 50, 58, 60, 62, 83, 85, 87, 90, 93, 109, 135, 230], "q = (1/2, 1/2, 0)": [30, 31, 34, 34, 35, 51, 51, 51, 54, 56, 56, 58, 89, 91, 91, 100, 114, 128, 128, 209, 239]}, "dispersion_cm-1": {"(ζ, 0, 0)": {"ζ = 0": [-44, 0, 0, 0, 28, 28, 44, 51, 56, 56, 56, 57, 60, 61, 74, 74, 87, 87, 93, 112, 186], "ζ = 1/4*": [-40, 14, 23, 33, 33, 34, 50, 50, 53, 54, 58, 58, 61, 78, 81, 87, 89, 93, 107, 109, 209], "ζ = 1/2*": [-36, 30, 39, 39, 41, 42, 44, 45, 46, 49, 58, 60, 62, 83, 84, 87, 90, 93, 109, 135, 230], "ζ = 3/4*": [-40, 24, 28, 33, 36, 40, 48, 49, 51, 53, 53, 58, 58, 74, 83, 84, 87, 88, 107, 127, 182], "ζ = 1": [-44, -44, 9, 9, 27, 27, 40, 46, 51, 51, 54, 56, 56, 57, 57, 81, 87, 87, 87, 101, 147]}, "(ζ, ζ, 0)": {"ζ = 0": [-44, 0, 0, 0, 28, 28, 44, 51, 56, 56, 56, 57, 60, 61, 74, 74, 87, 87, 93, 112, 186], "ζ = 1/8*": [6, 9, 28, 30, 32, 51, 52, 52, 55, 56, 58, 61, 67, 69, 78, 84, 86, 87, 93, 110, 191], "ζ = 1/4*": [22, 23, 32, 39, 42, 45, 48, 53, 54, 55, 60, 70, 85, 89, 89, 93, 96, 106, 108, 139, 206], "ζ = 3/8*": [28, 31, 34, 36, 38, 47, 50, 52, 53, 55, 59, 62, 89, 90, 90, 102, 107, 118, 124, 190, 228], "ζ = 1/2": [30, 31, 34, 34, 35, 51, 51, 51, 54, 56, 56, 58, 89, 91, 91, 100, 114, 128, 128, 209, 239]}, "(0, 0, ζ)": {"ζ = 0": [-44, -44, 0, 0, 0, 28, 28, 51, 51, 56, 56, 57, 57, 61, 65, 82, 87, 87, 87, 93, 150], "ζ = 1/4*": [-44, -44, 3, 3, 13, 28, 28, 51, 51, 56, 56, 57, 57, 58, 65, 82, 87, 87, 87, 95, 149], "ζ = 1/2*": [-44, -44, 6, 6, 25, 28, 28, 51, 51, 52, 56, 56, 57, 57, 62, 82, 87, 87, 87, 97, 148], "ζ = 3/4*": [-44, -44, 8, 8, 27, 27, 35, 47, 51, 51, 56, 56, 57, 57, 58, 81, 87, 87, 87, 100, 148], "ζ = 1": [-44, -44, 9, 9, 27, 27, 40, 46, 51, 51, 54, 56, 56, 57, 57, 81, 87, 87, 87, 101, 147]}}, "density_of_states": {"bin_width_cm-1": 20, "percent_of_modes": [2, 20, 32, 8, 20, 7, 4, 1, 1, 1, 2, 2], "percent_imaginary": 1.2}, "mean_frequency_cm-1": null, "zero_point_energy_meV_per_atom": null, "vibrational_entropy_J_per_K_mol_atoms": null, "isochoric_heat_capacity_J_per_K_mol_atoms": null}, "structure": {"cell": {"a": 5.555, "c": 18.804}, "sites": [["Cs", "4e", 0, 0, 0.3711], ["Sn", "2a", 0, 0, 0], ["I", "4e", 0, 0, 0.1681], ["Cl", "4c", 0, 0.5, 0]], "relaxed_in": "r²SCAN+rVV10", "starting_structure": "a calculated one from the Open Quantum Materials Database"}, "ground_state": {"method": "r²SCAN+rVV10", "program": "our DFT code", "energy_above_hull_meV_per_atom": 0, "magnetic_order": "none"}, "notes_on_the_results": {"notes": ["There are imaginary modes at 3 of the 4 wavevectors that were calculated. The lowest calculated mode is 44i cm⁻¹ at the zone-boundary point q = (0, 0, 1). It has 97% of its kinetic energy on Cl, and moves the atoms mostly perpendicular to c. Cl moves furthest. So the crystal would distort at 0 K, unless zero-point motion prevents it. Heat can make such a structure stable, which harmonic phonons can't show.", "The sums over the modes don't count as values, since they need every mode to be real. With every imaginary mode, which is 1.2% of all, taken as a real one of the same size, the sums over the zone give a mean frequency of 72 cm⁻¹, a zero-point energy of 13.5 meV per atom, and at 298 K an entropy of 55.2 and a heat capacity of 24.6 J/(K·mol of atoms)."]}, "run_times": {"this_property": ["Our DFT code, r²SCAN+rVV10 single point, 9 runs (7 atoms, 72 k-points): 17 to 33 s each on 4 vCPUs (AMD EPYC), summing to 3.8 min.", "Our DFT code, r²SCAN+rVV10 single point, 16 runs (14 atoms, 36 k-points): 13 to 18 s each on 16 vCPUs (AMD EPYC), summing to 3.8 min.", "Our DFT code, r²SCAN DFPT permittivity and Born charges with their ground state (7 atoms, 75 k-points, 200-point k-mesh for the density and further k-points of its own for the field's response): 26 s on 16 vCPUs (AMD EPYC).", "phonopy, phonon spectrum and thermal properties from given force constants (7 atoms): 2 s on 4 vCPUs (AMD EPYC).", "phonopy, phonon density of states from given force constants (7 atoms): 2 s on 4 vCPUs (AMD EPYC).", "phonopy, phonon dispersion from given force constants (7 atoms): 2 s on 4 vCPUs (AMD EPYC).", "Together these used 83 vCPU-minutes."]}}